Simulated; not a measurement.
{"material": "amorphous SiO₂/largely crystalline HfO₂ with an oxide layer of 50% Ge and 50% La, at 3.6×10¹⁴ cations/cm²", "family": "thinner and thicker dipole layers between amorphous silica and largely crystalline hafnia", "design": {"dopant": "La", "codopant": "Ge", "share": 50, "cations": 4}, "added_cations_1e14_per_cm2": {"Ge": 1.81, "La": 1.81}, "method": "Learned potentials made this structure. NEP89 quenched the two films, and PET-MAD relaxed them, and then, with every mass set to 25 u, melted the middle of the stack at 5000 K, held it at 3200 K for 4.5 ps, cooled it to 1400 K in 9 ps and then to 100 K, and relaxed it. r²SCAN at 500 eV (PAW, Γ point, dipole correction) then relaxed it for up to 12 steps, towards 0.12 eV/Å. Atoms tagged 0 stayed where the potentials put them, and those tagged 2 moved as one body. The undoped stacks' and crystalline oxides' values were calculated beforehand in the DFT code, with the same PAW files. A threshold shift is the vacuum step of a blank, which is the same stack with a layer of HfO₂, less this stack's. The blank's layer has as many cations as this one. What HSE06 adds to the blank is taken from a blank with eight. No cell was tested for whether bonds still join the silica to the hafnia.", "check_against_measurements": "At this dose the method failed its check. With La, Al and Y, mean shifts from the blank were 0.165 V off, where predicting no shift gives 0.166, though the three came out in the measured order. From the stack with no layer, which wasn't the check's zero, they were 0.05 V off. The measured values were interpolated or scaled from other doses, and the other elements and quantities are unchecked at this one. No measured shift was compared for Ge. Measured with La alone, in other stacks: −55 mV for each 10¹⁴/cm² (Suarez-Segovia et al., IEEE Electron Device Letters), and −0.35 V from a cap of unknown dose (Sato et al., VLSI Symposium 2008).", "limits": "There is no silicon channel, gate metal or fixed charge, and the layer was put at the interface by hand. The potentials have no explicit long-range electrostatics. PET-MAD's energies favour large dipoles more than r²SCAN's do, so it probably exaggerates differences between layers. The slab's free faces can set its gap. The melt's height is fixed by an assumed volume for each oxide, which the added thickness mostly repeats.", "note": "This is one small glass. Its step scatters from glass to glass by 0.6 to 1.2 V, depending on the layer, so only the mean of many is a prediction. A state's shares are as the DFT code divides it among the atoms, and another division would give other shares.", "zero_of_the_shifts": "The blank only adds HfO₂ to HfO₂, which should shift nothing, yet its vacuum step lies 0.21 ± 0.05 V from that of the stack with no layer, for an unknown cause. So the zero of these shifts is unsure by about that much, and those from the blank were mostly more negative than the measured ones.", "threshold_shift_of_all_cells_V": {"mean": -0.225, "standard_error": 0.069, "cells": 127, "mean_from_the_stack_with_no_layer": -0.007}, "r2SCAN": {"vacuum_step_hafnia_less_silica_eV": -2.161, "slab_gap_eV": 4.058, "highest_filled_state_shares": {"O": 0.92, "Si": 0.03, "Hf": 0.01, "Ge": 0.0, "La": 0.04}, "lowest_empty_state_shares": {"O": 0.39, "Si": 0.0, "Hf": 0.61, "Ge": 0.0, "La": 0.0}, "threshold_shift_V": 0.323, "largest_force_left_eV_per_angstrom": 0.097, "dopants": {"Ge": {"effective_coordination_number": 3.97, "oxygen_bond_angstrom": 1.774, "share_of_its_oxygens_on_Si": 0.12, "share_of_its_oxygens_on_Hf": 0.88}, "La": {"effective_coordination_number": 3.64, "oxygen_bond_angstrom": 2.312, "share_of_its_oxygens_on_Si": 0.62, "share_of_its_oxygens_on_Hf": 0.62}}, "Si_O_Si_bridges": 44, "oxygens_on_one_Si": 8, "O_O_bonds": 0}, "structure_from_the_learned_potentials": {"cell_angstrom": [10.5, 10.5, 28.0], "elements": "O Si Si O O Si Si O O Si O O O O O O Si Si O O O O O Si O O O O O Si O O Si Si Si O O O O O Si O Si O O Si O Si O O O O O O Si Si Si O Si O Si O O O O O Si Si Si O O O O O O O Hf O O Hf Hf O Hf O Hf O O Hf O O O Hf O O Hf O Hf O O Hf O O O O Hf O O O Hf Hf O O O Hf O Hf O Hf O O O Hf O Hf O Hf O O O Hf O O Hf O O Hf O Hf O O O Hf O O O O O Ge La Ge La O O O O", "tags": "01110110100100100000110011110000010110001101001101000110001101001101100012212112121121211212222111121122221221122221211121122112121112212211212211111111111", "positions_angstrom": [[3.617, 1.126, 7.372], [0.03, 2.781, 10.881], [8.283, 1.214, 11.83], [8.066, 0.86, 10.262], [2.63, 7.328, 5.545], [7.18, 6.493, 11.87], [2.67, 1.553, 11.406], [6.095, 4.151, 5.782], [7.508, 7.932, 12.555], [1.507, 3.139, 6.168], [9.418, 0.23, 5.999], [1.951, 8.441, 9.899], [2.141, 4.634, 5.929], [0.182, 6.115, 5.991], [6.102, 3.01, 10.156], [10.441, 2.784, 5.836], [6.279, 2.517, 5.973], [1.749, 6.162, 6.321], [7.219, 9.412, 6.851], [8.988, 1.961, 7.922], [2.343, 10.469, 11.706], [9.397, 2.384, 11.974], [2.459, 2.173, 5.271], [8.832, 9.543, 6.952], [5.85, 3.345, 14.312], [4.256, 8.686, 10.937], [8.278, 6.007, 10.801], [2.064, 7.969, 12.415], [9.32, 8.074, 6.556], [2.61, 7.685, 8.641], [4.846, 8.746, 6.312], [6.202, 2.205, 7.571], [6.778, 5.261, 6.773], [8.601, 8.882, 13.318], [9.443, 6.507, 6.927], [0.036, 1.511, 9.843], [6.981, 1.899, 12.522], [1.699, 2.822, 7.763], [9.465, 6.393, 8.559], [7.808, 2.2, 5.521], [0.659, 7.117, 12.473], [5.793, 6.592, 10.95], [3.26, 8.761, 6.089], [0.239, 6.683, 10.957], [5.09, 1.649, 5.256], [9.194, 1.832, 6.297], [2.963, 1.556, 9.811], [2.665, 8.949, 11.268], [9.324, 9.931, 8.45], [10.187, 4.225, 10.182], [3.969, 6.852, 8.955], [2.619, 8.9, 7.566], [6.53, 4.688, 8.272], [10.038, 8.12, 13.183], [6.635, 1.935, 14.12], [3.077, 2.262, 8.399], [6.088, 8.315, 7.218], [6.265, 6.781, 6.728], [9.698, 5.796, 10.079], [1.465, 2.66, 11.604], [3.602, 1.123, 5.741], [3.868, 2.095, 12.279], [8.343, 5.433, 6.428], [1.749, 6.509, 7.929], [8.646, 10.34, 12.606], [8.281, 9.133, 14.898], [5.746, 3.326, 8.65], [9.22, 0.908, 9.12], [5.04, 7.631, 9.959], [5.972, 8.356, 8.851], [3.092, 10.142, 5.238], [4.138, 3.494, 8.499], [4.332, 2.922, 18.235], [0.196, 7.872, 20.738], [0.244, 9.624, 22.693], [1.041, 9.628, 19.074], [1.61, 9.622, 21.218], [3.493, 0.498, 18.142], [10.002, 3.795, 16.554], [6.859, 2.615, 21.237], [10.266, 7.762, 18.614], [5.448, 0.87, 20.748], [7.616, 9.644, 16.679], [1.15, 0.834, 17.056], [9.451, 4.366, 22.329], [3.571, 8.098, 17.982], [8.303, 9.62, 22.758], [0.156, 4.318, 18.517], [8.212, 6.016, 15.207], [7.97, 4.365, 20.95], [6.895, 3.994, 16.816], [6.859, 6.116, 21.236], [3.046, 9.62, 22.752], [8.305, 6.119, 22.758], [1.61, 2.621, 21.215], [5.929, 0.6, 16.773], [5.495, 7.698, 18.61], [3.482, 1.842, 15.647], [4.139, 5.796, 18.905], [6.862, 9.617, 21.232], [7.909, 1.874, 15.1], [6.255, 9.632, 19.058], [5.489, 2.615, 22.709], [5.444, 4.365, 20.75], [1.609, 6.122, 21.218], [2.725, 7.872, 20.934], [3.614, 9.516, 15.621], [7.974, 7.867, 20.945], [9.449, 7.868, 22.328], [5.722, 4.464, 18.441], [6.713, 6.151, 19.132], [5.445, 7.861, 20.749], [8.304, 2.615, 22.762], [9.451, 0.869, 22.327], [5.49, 6.114, 22.709], [2.218, 9.523, 17.337], [0.194, 4.371, 20.737], [5.365, 1.039, 18.687], [6.668, 2.596, 19.077], [6.926, 5.278, 12.883], [0.246, 2.621, 22.694], [2.64, 2.355, 17.373], [0.752, 8.173, 16.928], [4.192, 4.369, 22.33], [5.489, 9.618, 22.699], [4.392, 7.468, 15.712], [1.994, 4.353, 17.432], [2.728, 0.87, 20.932], [5.332, 5.924, 16.749], [4.192, 7.868, 22.33], [9.375, 2.767, 18.788], [9.62, 5.957, 18.109], [10.413, 0.985, 18.662], [2.724, 4.374, 20.934], [0.245, 6.119, 22.695], [8.388, 2.707, 16.882], [0.198, 0.875, 20.736], [4.194, 0.868, 22.329], [8.648, 8.647, 18.016], [8.756, 0.72, 17.452], [7.976, 0.868, 20.942], [6.478, 5.235, 15.015], [3.047, 2.621, 22.745], [3.047, 6.122, 22.75], [1.378, 2.475, 19.081], [1.443, 6.248, 19.05], [0.796, 5.886, 13.468], [4.572, 0.516, 15.536], [5.186, 3.84, 11.931], [2.762, 5.995, 17.856], [10.36, 6.076, 15.483], [6.008, 8.377, 16.705], [2.675, 6.493, 16.162], [5.106, 6.555, 14.221], [5.677, 0.596, 14.213]]}, "structure_after_r2SCAN": {"cell_angstrom": [10.5, 10.5, 28.0], "elements": "O Si Si O O Si Si O O Si O O O O O O Si Si O O O O O Si O O O O O Si O O Si Si Si O O O O O Si O Si O O Si O Si O O O O O O Si Si Si O Si O Si O O O O O Si Si Si O O O O O O O Hf O O Hf Hf O Hf O Hf O O Hf O O O Hf O O Hf O Hf O O Hf O O O O Hf O O O Hf Hf O O O Hf O Hf O Hf O O O Hf O Hf O Hf O O O Hf O O Hf O O Hf O Hf O O O Hf O O O O O Ge La Ge La O O O O", "tags": "01110110100100100000110011110000010110001101001101000110001101001101100012212112121121211212222111121122221221122221211121122112121112212211212211111111111", "positions_angstrom": [[3.617, 1.126, 7.372], [-0.024, 2.733, 10.908], [8.214, 1.131, 11.812], [8.023, 0.834, 10.232], [2.63, 7.328, 5.545], [7.151, 6.381, 11.837], [2.628, 1.514, 11.414], [6.095, 4.151, 5.782], [7.486, 7.818, 12.509], [1.507, 3.139, 6.168], [9.418, 0.23, 5.999], [1.951, 8.421, 9.904], [2.141, 4.634, 5.929], [0.182, 6.115, 5.991], [6.071, 3.027, 10.169], [10.441, 2.784, 5.836], [6.279, 2.517, 5.973], [1.749, 6.162, 6.321], [7.219, 9.412, 6.851], [8.988, 1.961, 7.922], [2.331, 10.426, 11.703], [9.314, 2.324, 11.98], [2.459, 2.173, 5.271], [8.832, 9.543, 6.952], [5.687, 3.183, 14.228], [4.252, 8.632, 10.967], [8.276, 5.896, 10.806], [2.032, 7.923, 12.412], [9.32, 8.074, 6.556], [2.61, 7.685, 8.641], [4.846, 8.746, 6.312], [6.202, 2.205, 7.571], [6.778, 5.261, 6.773], [8.549, 8.787, 13.28], [9.443, 6.507, 6.927], [0.005, 1.474, 9.864], [6.86, 1.712, 12.475], [1.699, 2.822, 7.763], [9.465, 6.393, 8.559], [7.808, 2.2, 5.521], [0.624, 7.073, 12.456], [5.788, 6.536, 10.902], [3.26, 8.761, 6.089], [0.216, 6.668, 10.934], [5.09, 1.649, 5.256], [9.194, 1.832, 6.297], [2.937, 1.576, 9.824], [2.658, 8.908, 11.276], [9.324, 9.931, 8.45], [10.194, 4.184, 10.198], [3.969, 6.852, 8.955], [2.619, 8.9, 7.566], [6.53, 4.688, 8.272], [10.002, 8.053, 13.185], [6.392, 1.728, 14.027], [3.077, 2.262, 8.399], [6.088, 8.315, 7.218], [6.265, 6.781, 6.728], [9.693, 5.754, 10.064], [1.4, 2.589, 11.652], [3.602, 1.123, 5.741], [3.815, 2.062, 12.3], [8.343, 5.433, 6.428], [1.749, 6.509, 7.929], [8.608, 10.244, 12.565], [8.125, 8.973, 14.842], [5.746, 3.326, 8.65], [9.195, 0.898, 9.113], [5.043, 7.617, 9.95], [5.972, 8.356, 8.851], [3.092, 10.142, 5.238], [4.138, 3.494, 8.499], [4.045, 2.611, 18.146], [-0.157, 7.552, 20.688], [-0.109, 9.303, 22.643], [0.75, 9.307, 19.019], [1.257, 9.301, 21.168], [3.18, 0.202, 18.098], [9.755, 3.486, 16.501], [6.506, 2.294, 21.186], [9.966, 7.453, 18.554], [5.095, 0.549, 20.698], [7.362, 9.359, 16.608], [0.848, 0.51, 17.0], [9.098, 4.045, 22.278], [3.298, 7.802, 17.924], [7.95, 9.299, 22.708], [-0.146, 4.008, 18.456], [8.048, 5.791, 15.222], [7.617, 4.044, 20.9], [6.652, 3.73, 16.774], [6.506, 5.795, 21.186], [2.693, 9.299, 22.702], [7.952, 5.799, 22.708], [1.257, 2.3, 21.165], [5.636, 0.288, 16.711], [5.217, 7.389, 18.542], [3.191, 1.538, 15.597], [3.858, 5.482, 18.838], [6.509, 9.296, 21.182], [7.628, 1.602, 15.057], [5.951, 9.324, 19.019], [5.136, 2.295, 22.659], [5.09, 4.044, 20.7], [1.256, 5.801, 21.168], [2.372, 7.552, 20.884], [3.36, 9.237, 15.569], [7.62, 7.546, 20.895], [9.096, 7.547, 22.278], [5.43, 4.153, 18.37], [6.406, 5.834, 19.092], [5.092, 7.54, 20.699], [7.951, 2.294, 22.712], [9.098, 0.548, 22.277], [5.137, 5.793, 22.659], [1.932, 9.214, 17.267], [-0.16, 4.05, 20.687], [5.059, 0.729, 18.629], [6.354, 2.282, 19.032], [6.839, 5.177, 12.856], [-0.107, 2.3, 22.644], [2.336, 2.042, 17.318], [0.471, 7.844, 16.87], [3.839, 4.048, 22.28], [5.135, 9.297, 22.649], [4.138, 7.175, 15.644], [1.717, 4.053, 17.382], [2.374, 0.549, 20.882], [5.088, 5.662, 16.699], [3.839, 7.548, 22.28], [9.078, 2.461, 18.726], [9.323, 5.648, 18.09], [10.109, 0.658, 18.6], [2.37, 4.053, 20.884], [-0.108, 5.799, 22.645], [8.119, 2.419, 16.825], [-0.155, 0.554, 20.686], [3.84, 0.547, 22.279], [8.37, 8.375, 17.978], [8.45, 0.433, 17.405], [7.623, 0.547, 20.892], [6.318, 5.032, 14.988], [2.694, 2.3, 22.695], [2.694, 5.802, 22.7], [1.063, 2.155, 19.026], [1.154, 5.941, 19.0], [0.755, 5.804, 13.408], [4.315, 0.245, 15.444], [5.024, 3.859, 11.876], [2.475, 5.691, 17.809], [10.24, 5.748, 15.394], [5.756, 8.089, 16.637], [2.421, 6.191, 16.114], [4.901, 6.298, 14.159], [5.399, 0.413, 14.11]]}, "run_times": ["melt and quench of 2 cells with the learned potential PET-MAD, 64 runs (155 atoms): 2,180 to 5,433 s each on 4 vCPUs (AMD EPYC, Intel Xeon).", "r²SCAN relaxation, 128 runs (155 atoms): 104 to 811 s each on 16 vCPUs (AMD EPYC, Intel Xeon).", "HSE06 single point, 4 runs (155 atoms): 494 to 588 s each on 16 vCPUs (AMD EPYC)."]}